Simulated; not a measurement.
{"subject": "Diffusion of one Ir adatom on Ag(110)", "series": ["Adatoms on Ag(110), in which the adatom changes", "Ir adatoms on metals' fcc (110) faces, in which the substrate's metal changes"], "substrate": "The cell has Ag₈₄ and one adatom, in 11.53 × 12.23 Å at 90°, and is 24.1 Å high. It was cut from the fcc crystal (a = 4.077 Å in r²SCAN+rVV10), with close-packed rows along x, and its lowest 36 atoms are held. The clean slab was relaxed in each semilocal method, also from one random shake, which found nothing lower by over 0.02 eV. No other reconstruction was tried, whatever the real face does.", "method": {"r²SCAN+rVV10": "Plane-wave PAW in the DFT code, with a cutoff of 570 eV (the middle of a smooth one), 3 × 3 k-points centred on Γ, Gaussian smearing of 0.15 eV extrapolated to zero, and a dipole correction. Spin is collinear, with a free moment. Each site and saddle is converged to 0.03 eV/Å on DFT's own forces, and each saddle's DFT curvature along its path is negative or nearly zero, unless a doubt says otherwise. Forces had an SCF tolerance of 1e-6 eV an atom, which is looser than the default. Each energy had the default, and the program's search for lower electronic states.", "PBEsol": "Converged in the same way at its own lattice constant (-0.6%), with a cutoff of 420 eV. Its points began at r²SCAN+rVV10's, and it had no search of its own for other sites or paths.", "RPBE": "Converged in the same way at its own lattice constant (+3.3%), with a cutoff of 420 eV. Its points began at r²SCAN+rVV10's, and it had no search of its own for other sites or paths.", "search": "The learned potential PET-MAD-S v1.6.0, corrected to this case's 17 r²SCAN+rVV10 points, proposed the structures. From 7 unlike places it found 1 site and traced 3 paths between sites, and 2 exchanges with one surface atom, of which DFT followed the lowest if it came within about 0.6 eV of the hops. Every energy here is DFT's, but which sites a saddle joins, and the stability of each point in other directions, rest on that corrected potential.", "left_out": "The energies have no zero-point or thermal part, and no spin–orbit coupling. The cell is neutral, and the surface has no defects but those named."}, "known_errors": ["Against 87 measured barriers on flat faces, mostly of metals, r²SCAN+rVV10's median error is 26% (0.08 eV), more often too high than too low, which misses our mark of 20%. Between cases that share an adatom or a substrate and differ by over 0.1 eV, it has the right order in 169 of 186 pairs, with a mean error of 47% of the mean difference. The measurements have errors too, and those of different laboratories sometimes differ severalfold. On the 67 that all three have, the median errors are 25% in r²SCAN+rVV10, 26% in PBEsol and 19% in RPBE.", "Against 26 measured adsorption energies of metal atoms, nearly all on metals, r²SCAN+rVV10's median error is 26% (0.53 eV; always guessing the measured median gives 15%), and it binds too strongly in 21. That misses our mark of 10%.", "A harder search from other starts, begun on another potential, was made for 24 random cases of this sort. It changed none of 31 barriers by over 0.03 eV, and 2 more had a value in only one of the searches. Rearranged structures are only met by chance, and it met one over 0.1 eV below the usual search's lowest in 1 of those cases. In one its lowest site was 1.6 eV (20%) higher.", "In 15 random cases on flat metals, two more layers with a finer k-mesh and more vacuum changed barriers by a mean of 0.01 eV (2% of their mean size) and at most 0.03 eV, and adsorption energies by a mean of 0.04 eV (1% or less of their mean size) and at most 0.14 eV. In 1 case the larger cell gave no barrier. In one more the two cells' lowest sites were unlike structures, 2.8 eV apart.", "In 11 random cases on flat metals, a wider cell changed barriers by a mean of 0.01 eV (3% of their mean size) and at most 0.07 eV, and adsorption energies by a mean of 0.04 eV (1% of their mean size) and at most 0.11 eV. In one more the two cells' lowest sites were unlike structures, 1.1 eV apart."], "meanings": "An adsorption energy is from the clean slab and the free atom, and is negative where the atom binds. A barrier for hopping is the highest saddle on the lowest route that was found from the adatom's lowest site to a copy of it, less that site's energy. A structure counts as rearranged, and not as a site, if an atom of the slab has left its place, or if the adatom lies over 2 Å below where it would touch the slab from above (by covalent radii). In an exchange the adatom takes a surface atom's place, and that atom becomes the adatom. Its barrier also counts from the lowest site.", "doubts": ["Some of these results are doubtful; see the notes after them."], "energies_eV": {"barrier for hopping, in any other direction": {"r²SCAN+rVV10": 1.889, "PBEsol": 2.345, "RPBE": 1.696}, "barrier for exchange with a surface atom": {"r²SCAN+rVV10": 0.22, "PBEsol": 0.258, "RPBE": 0.172}, "adsorption energy": {"r²SCAN+rVV10": -4.433, "PBEsol": -5.209, "RPBE": -3.62}, "adsorption energy in the rearranged structure": {"r²SCAN+rVV10": -5.124}}, "not_found": ["The barrier for hopping in the easiest direction isn't given in r²SCAN+rVV10, PBEsol and RPBE, as r²SCAN+rVV10's lowest route shares its saddle with a downhill exchange, so the atom may be trapped on the way. That route's top lies 0.22, 0.26 and 0.17 eV above the site."], "agreement_between_methods": ["The adsorption energy spans 1.589 eV among these 3 methods, or 36% of their mean size.", "They agree on the sign of each energy that more than one of them gives."], "rates_per_second": {"about": "At 25, 100, 250 and 400 °C, for crossing one copy of that saddle from the site that its barrier counts from, by transition-state theory with no tunnelling or recrossing. Every method takes r²SCAN+rVV10's prefactors, which treat the adatom alone, on a held slab, as a quantum harmonic oscillator. The prefactors haven't been checked against measurements, and an error of 0.1 eV in a barrier changes a rate 49-fold at 25 °C and 5.6-fold at 400 °C.", "hopping, in any other direction": {"prefactor": "3.4e12, 3.4e12, 3.4e12, 3.4e12 (from vibrations of 2.2, 3.2 and 3.4 THz at the site, and 2.2 and 3.1 THz across the saddle)", "r²SCAN+rVV10": "4.0e-20, 1.0e-13, 2.2e-6, 2.4e-2", "PBEsol": "7.9e-28, 7.3e-20, 8.7e-11, 9.4e-6", "RPBE": "7.3e-17, 4.2e-11, 1.6e-4, 6.8e-1", "fastest_over_slowest": "9.3e10, 5.8e8, 1.8e6, 7.2e4"}, "exchange with a surface atom": {"prefactor": "3.4e12, 3.4e12, 3.4e12, 3.4e12 (assumed to be that for hopping in any other direction, so these rates may be tenfold off or more)", "note": "The barrier is under 3 kT from 400 °C in RPBE. The motion is then no longer by separate hops, and the rate is only a scale.", "r²SCAN+rVV10": "6.5e8, 3.6e9, 2.6e10, 7.6e10", "PBEsol": "1.5e8, 1.1e9, 1.1e10, 4.0e10", "RPBE": "4.2e9, 1.6e10, 7.5e10, 1.7e11", "fastest_over_slowest": "28, 15, 6.7, 4.4"}}, "routes_in_r²SCAN+rVV10": {"barrier for hopping, in any other direction": "The route runs across the close-packed rows. On the corrected potential the route has 1 move, of 4.1 Å, and advances by (0.0, -4.1) Å.", "barrier for exchange with a surface atom": "On the corrected potential the Ag atom that is pushed out ends 4.8 Å from where the adatom was, across the close-packed rows."}, "sites_and_saddles_in_r²SCAN+rVV10": {"lowest site": {"place": "a hollow of the trough", "nearest_neighbours_A": "1 Ag at 2.61, 4 Ag at 2.70", "height_over_the_clean_slab's_outermost_atom_A": 1.08, "most_displaced_atom_of_the_slab": "Ag, by 0.21 Å", "adatom's_Bader_charge_e": -0.38, "adatom's_Hirshfeld_moment_muB": 1.05, "cell's_moment_muB": 1.03, "change_in_the_work_function_eV": 0.13, "atoms_around_the_adatom_A": "Ir 0.00 0.00 0.00; Ag 0.00 0.00 -2.61; Ag 1.46 -2.03 -1.04; Ag 1.45 2.03 -1.04; Ag -1.46 2.02 -1.04; Ag -1.46 -2.02 -1.04; Ag 2.88 0.00 -2.40; Ag -2.89 0.00 -2.40"}, "saddle of the hop in the easiest direction, whose barrier isn't given": {"energy_over_the_lowest_site_eV": 0.22, "nearest_neighbours_A": "1 Ag at 2.56, 1 Ag at 2.65, 1 Ag at 2.68, 1 Ag at 2.72, 1 Ag at 2.76", "height_over_the_clean_slab's_outermost_atom_A": 0.67, "most_displaced_atom_of_the_slab": "Ag, by 1.11 Å, with its neighbours 1 Ir at 2.65, 1 Ag at 2.73, 1 Ag at 2.74, 1 Ag at 2.90, 1 Ag at 2.98, 1 Ag at 3.10 Å", "adatom's_Bader_charge_e": -0.41, "adatom's_Hirshfeld_moment_muB": 0.73, "cell's_moment_muB": 0.7, "change_in_the_work_function_eV": 0.17, "adatom's_rough_share_of_the_motion_along_the_path": 0.44, "atoms_around_the_adatom_A": "Ir 0.00 0.00 0.00; Ag 0.98 -0.39 -2.33; Ag -0.55 2.59 -0.07; Ag -0.60 -2.55 -0.55; Ag -1.88 -0.38 -1.93; Ag 2.19 1.55 -0.64; Ag 2.20 -2.17 -0.59; Ag -3.24 1.68 -0.62; Ag -0.51 1.69 -3.45"}, "saddle of the hop in another direction": {"energy_over_the_lowest_site_eV": 1.889, "place": "a short bridge, on a row", "nearest_neighbours_A": "2 Ag at 2.61", "height_over_the_clean_slab's_outermost_atom_A": 2.14, "most_displaced_atom_of_the_slab": "Ag, by 0.09 Å", "adatom's_Bader_charge_e": -0.24, "adatom's_Hirshfeld_moment_muB": 2.04, "cell's_moment_muB": 2.09, "change_in_the_work_function_eV": 0.17, "adatom's_rough_share_of_the_motion_along_the_path": 0.96, "atoms_around_the_adatom_A": "Ir 0.00 0.00 0.00; Ag -1.53 0.00 -2.12; Ag 1.53 0.00 -2.12; Ag 0.00 -2.02 -3.46; Ag 0.00 2.03 -3.46; Ag -1.44 -4.06 -2.13; Ag 1.44 -4.06 -2.13; Ag 1.44 4.06 -2.13; Ag -1.44 4.06 -2.13; Ag -4.35 0.00 -2.14; Ag 4.35 0.00 -2.14"}, "end of the exchange": {"nearest_neighbours_A": "1 Ag at 2.68, 1 Ag at 2.69, 1 Ag at 2.73, 2 Ag at 2.74, 1 Ag at 2.78, 1 Ag at 2.79, 1 Ag at 2.82", "height_over_the_clean_slab's_outermost_atom_A": -0.23, "most_displaced_atom_of_the_slab": "Ag, by 2.59 Å, with its neighbours 1 Ir at 2.69, 1 Ag at 2.72, 1 Ag at 2.77, 1 Ag at 2.82, 1 Ag at 2.92 Å", "place": "in the place of the atom that it pushed out", "adatom's_Bader_charge_e": -0.45, "adatom's_Hirshfeld_moment_muB": 0.0, "change_in_the_work_function_eV": 0.05, "atoms_around_the_adatom_A": "Ir 0.00 0.00 0.00; Ag 0.01 0.03 -2.68; Ag -1.16 -1.95 1.46; Ag 1.43 -2.06 -1.08; Ag -1.42 2.07 -1.09; Ag 1.43 2.07 -1.08; Ag -1.43 -2.03 -1.25; Ag 2.78 0.01 0.26; Ag -2.80 0.02 0.27; Ag 2.88 0.02 -2.57; Ag -2.89 0.04 -2.60; Ag 0.00 4.13 0.23; Ag 0.03 -4.14 0.26"}}, "clean_surface": {"work_function_eV": {"r²SCAN+rVV10": 4.19, "PBEsol": 4.29, "RPBE": 3.98}, "top_layer's_d_band_centre_from_the_Fermi_level_eV": {"r²SCAN+rVV10": {"Ag": -4.32}}}, "free_atom": {"moment_muB": {"r²SCAN+rVV10": 3.0, "PBEsol": 3.0, "RPBE": 3.0}}, "notes_on_the_results": {"doubts": ["The search met a structure in which the atom has gone beneath the surface, or displaced or reacted with its atoms, and which is 0.69 eV lower in r²SCAN+rVV10. So any barriers are those of a metastable adatom. In r²SCAN+rVV10 that structure is the exchange's end.", "The methods give the adatom unlike spins at its lowest site, with 1.0 μB in r²SCAN+rVV10, 0.0 μB in PBEsol and 0.5 μB in RPBE."]}, "run_times": ["r²SCAN+rVV10 relaxation of a bulk metal in the DFT code (1 atoms): 8 s on 8 vCPUs (AMD EPYC).", "r²SCAN+rVV10 relaxation of a clean slab (84 atoms): 518 s on 16 vCPUs (AMD EPYC).", "search for sites and paths on the learned potential PET-MAD-S v1.6.0 (85 atoms): 186 s on 8 vCPUs (Intel Xeon).", "r²SCAN+rVV10 single points that steer the search in the DFT code, 5 runs (85 atoms): 23 to 48 s each on one H100.", "search for sites and paths on the learned potential PET-MAD-S v1.6.0, corrected to the DFT points so far, 3 runs (85 atoms): 252 to 461 s each on 8 vCPUs (Intel Xeon).", "r²SCAN+rVV10 points that settle a minimum, and its search for lower states, in the DFT code, 2 runs (85 atoms): 57 to 75 s each on one H100.", "r²SCAN+rVV10 points that settle a saddle, and its search for lower states, in the DFT code, 2 runs (85 atoms): 65 to 117 s each on one H100.", "r²SCAN+rVV10 single point of a clean slab, with the search for lower states, in the DFT code (84 atoms): 41 s on one H100.", "r²SCAN+rVV10 states of a free atom in the DFT code (1 atoms): 242 s on 8 vCPUs (AMD EPYC).", "r²SCAN+rVV10 single points for the adatom's vibrations in the DFT code, 2 runs (85 atoms): 70 to 109 s each on one H100.", "PBEsol relaxation of a bulk metal in the DFT code (1 atoms): 8 s on 8 vCPUs (AMD EPYC).", "PBEsol relaxation of a clean slab, 2 runs (84 atoms): 24 to 316 s each on 16 vCPUs (AMD EPYC).", "PBEsol single point of a clean slab, with the search for lower states, in the DFT code (84 atoms): 492 s on 16 vCPUs (AMD EPYC).", "PBEsol states of a free atom in the DFT code (1 atoms): 30 s on 8 vCPUs (AMD EPYC).", "PBEsol points that settle a minimum, and its search for lower states, in the DFT code (85 atoms): 44 s on one H100.", "PBEsol points that settle a saddle, and its search for lower states, in the DFT code, 2 runs (85 atoms): 53 to 74 s each on one H100.", "RPBE relaxation of a bulk metal in the DFT code (1 atoms): 8 s on 8 vCPUs (AMD EPYC).", "RPBE relaxation of a clean slab, 2 runs (84 atoms): 24 to 328 s each on 16 vCPUs (AMD EPYC).", "RPBE single point of a clean slab, with the search for lower states, in the DFT code (84 atoms): 362 s on 16 vCPUs (AMD EPYC).", "RPBE states of a free atom in the DFT code (1 atoms): 49 s on 8 vCPUs (AMD EPYC).", "RPBE points that settle a minimum, and its search for lower states, in the DFT code (85 atoms): 32 s on one H100.", "RPBE points that settle a saddle, and its search for lower states, in the DFT code, 2 runs (85 atoms): 54 to 94 s each on one H100."]}